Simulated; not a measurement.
{"formula": "Cd2Si2AsP3", "space_group": "C2", "property": "point defect", "of": {"defect": "O on As's site"}, "method": {"name": "r²SCAN supercell at one k-point, searched from several starting structures in PBEsol, corrected for its size, and set against HSE06's band edges", "program": "VASP 6.6.1, with our DFT code for the band edges and the permittivity, and pydefect 0.10.1 for the correction", "known_error": "Twenty donors' levels were 0.15 eV from measured ones on average, but the seven deeper than 0.1 eV were 0.4 off and the worst 1.4; formation energies were 0.5 eV off for Schottky and Frenkel pairs, nearly all in halides, and a like calculation of neutral oxygen vacancies was 0.8 eV off."}, "notes": ["Charges from +1 to −1 were calculated, in a supercell of 48 atoms whose images lie 10.5 Å apart. There, at one mean-value k-point, away from Γ, VASP relaxed nine defect structures with PBEsol, and then, with r²SCAN, the best at each charge that the defect held. A relaxation stops, often at its first step in the second functional, once it is predicted to gain under 4 meV more in the first or 8 meV in the second, and that gain is counted. One that runs out of steps may have up to 50 meV left. The size correction (after Kumagai and Oba) uses a static permittivity of 12.1 to 12.8 by axis.", "O₂ is taken as no richer than at 1000 K and 1 bar, and all else is at 0 K.", "Only the nearest neighbours are listed, so longer bonds may be left out.", "The remaining notes are on the crystal's structure and ground state.", "The gap in r²SCAN is typically 20 to 30% too narrow, by our tests."], "caution": "Some of these results are doubtful; see the notes after them.", "values": {"host_band_gap_eV": 1.91, "stable_charges": [1, -1], "further_charges_may_be_stable": true, "transition_levels": [{"charges": "+1/-1", "above_valence_band_eV": 1.56, "below_conduction_band_eV": 0.35}], "formation_energy_with_fermi_level_at_valence_band_top_eV": {"+1": 1.18, "0": 2.78, "-1": 4.29}, "formation_energy_with_fermi_level_in_mid_gap_eV": 2.14, "growth_for_these_energies": {"favours_the_defect": "most", "chemical_potentials_from_elements_at_0_K_eV": {"O": -4.53, "As": -0.39}, "in_equilibrium_with": ["elemental Si", "solid CdSiAs₂ from the Materials Project", "solid Cd₃As₂ from the Materials Project", "solid SiO₂ from the Materials Project"]}, "capture_of_a_carrier": {"charge_before": -1, "captures": "hole", "zero_phonon_line_eV": 1.52, "relaxation_energy_eV": 0.82, "mean_phonon_energy_meV": 24, "huang_rhys_factor": 34.0, "classical_barrier_to_nonradiative_capture_eV": 0.15, "emission_peak_if_radiative_eV": 0.69, "emission_width_at_300_K_eV": 0.5}}, "structure": {"cell": {"a": 12.007, "b": 5.73, "c": 5.77, "beta": 118.15}, "sites": [["Cd", "4c", 0.1289, 0, 0.8713], ["Si", "4c", 0.1271, 0.4871, 0.3822], ["As", "2a", 0, 0.7016, 0], ["P", "2b", 0, 0.2861, 0.5], ["P", "4c", 0.2497, 0.2394, 0.2969]], "relaxed_in": "r²SCAN", "starting_structure": "a calculated one from the Open Quantum Materials Database"}, "ground_state": {"method": "r²SCAN", "program": "our DFT code", "energy_above_hull_meV_per_atom": 3, "magnetic_order": "none"}, "notes_on_the_results": {"notes": ["Aligned by the mean electrostatic potential, HSE06's valence-band top lies 0.27 eV below r²SCAN's, and its conduction-band bottom 0.10 eV above r²SCAN's, whose gap is 1.53 eV with the supercell's settings. Unless it is said below, a deep level stays put while those edges move, so its depth changes by that edge's shift.", "The level (+1/−1) takes more than one electron at once, but there the charge 0 lies 0.04 eV higher, so near that a negative U isn't shown.", "At a charge of +1, it has 2 Si at 1.71 Å, where As had 2 Si at 2.35 Å and 2 Cd at 2.64 Å (of which 2 Cd are now 3.50 Å away), and lies 0.8 Å off the site. At a charge of −1, it has 2 Si at 1.65 to 1.73 Å, where As had 2 Si at 2.35 Å and 2 Cd at 2.64 Å (of which 2 Cd are now 3.04 to 3.27 Å away), and lies 1.1 Å off the site, and one Si atom has moved 0.7 Å towards the defect's site.", "These energies put the crystal 3 meV per atom above its competing phases of other formulas, which is within the functional's error, so it is taken as level with them, which narrows the chemical potentials' range or fixes them.", "At a charge of −1 the defect can capture a hole from the valence-band top, which frees 1.52 eV. The atoms then move, by 7.4 amu^½ Å in mass-weighted distance, and give 0.82 eV to phonons, so the emission peaks at 0.69 eV. Of that relaxation, 0.03 eV is the correction for the cell's size, mostly for the ions' polarisation beyond it. The motion and its forces are only those within the cell. By the forces that set off that motion, the phonons' mean energy is 24 meV, and so the Huang–Rhys factor is 34. That makes the band 0.33 eV wide at half its height in the cold, and 0.50 eV at 300 K. The two states' parabolas cross 0.15 eV up, which is the classical barrier to capture without light. Any error in HSE06's gap passes into these energies. This capture is at the level (0/−1), 1.52 eV above the valence-band top and 0.40 eV below the conduction-band bottom. That isn't among the levels above, since the state at a charge of 0 misses being stable by 0.04 eV where it comes nearest. In that state, with one unpaired electron and 72% of the atoms' spin on two Cd, two P and one O, it has 2 Si at 1.71 Å, where As had 2 Si at 2.35 Å and 2 Cd at 2.64 Å (of which 2 Cd are now 3.10 Å away), and lies 0.9 Å off the site. Stiff modes rule the phonons' mean energy, so the Huang–Rhys factor is a lower bound. In our tests in GaN, this method's emission peaks were 0.15 to 0.9 eV too low.", "These further numbers aren't settled. At a charge of 0 the search for a trapped electron found one that is bound by 0.10 eV, but only 16% of it lies on its leading atom. The distortion that traps the electron costs 1.05 eV, so that its light would peak at 0.76 eV."]}, "run_times": {"this_property": ["Our DFT code, r²SCAN single point (8 atoms, 60 k-points): 8 s on 4 vCPUs (AMD EPYC).", "Our DFT code, HSE06 single point with band energies (8 atoms, 60 k-points, bands at 5 k-points): 96 s on 16 vCPUs (AMD EPYC).", "Our DFT code, r²SCAN single point with band energies (8 atoms, 5×5×5 k-mesh, bands at 4 k-points): 11 s on 4 vCPUs (AMD EPYC).", "Our DFT code, r²SCAN DFPT Γ-point phonons, permittivity and Born charges with their ground state (8 atoms, 96 k-points, further k-points of its own for the field's response): 45 s on 16 vCPUs (AMD EPYC).", "pydefect, finite-size charge corrections, 12 runs: 2 to 3 s each on 4 vCPUs, summing to 27 s.", "Its runs, timed or not, include those on the perfect crystal, and any on an element, but not those behind its hull of competing phases."]}}